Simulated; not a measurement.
{"formula": "KCdFe2Br8", "space_group": "C2/m", "property": "relaxed structure and formation energy", "method": {"name": "r²SCAN+U+rVV10 (U = 2.5 eV on Fe)", "program": "dft", "known_error": "On oxides and halides with a U in our tests, it missed measured formation enthalpies by 0.03 eV per atom and volumes by 2% on average. Its competing phases and elements may have used any of our builds. Put on one zero, their energies agreed within 0.13 meV per atom in nine of ten, but about one magnetic run in fifty ended in another state."}, "notes": ["A learned potential took the relaxation's first steps, and DFT finished it. No distortion of lower symmetry was looked for, except any that an order of spins or orbitals brings, so the crystal may be unstable against one.", "The hull is built from a list of measured and predicted phases of these elements, in the same method. Most of those were relaxed by a learned potential and then loosely by DFT, which in a few left the potential's cell as it was.", "The energies of the metals with a U, and of O₂, F₂ and Cl₂, each have a shift that is fitted to measured formation enthalpies.", "The states at the Fermi level are averaged over about 0.1 eV.", "A label such as Br1 counts that element's sites, in the structure's order.", "The formation energy is relative to bcc K, hcp Cd, Fe's fitted energy and solid Br₂.", "Our list of phases has no other structure of this formula, so none was compared.", "r²SCAN+U+rVV10 can choose the wrong magnetic order, or give one to a crystal that really has none."], "caution": "Some of these results are doubtful; see the notes after them.", "structure": {"cell": {"a": 10.82, "b": 7.597, "c": 9.415, "beta": 97.67}, "sites": [["K", "2a", 0, 0, 0], ["Cd", "2c", 0, 0, 0.5], ["Fe", "4i", 0.3883, 0, 0.7239], ["Br", "4i", 0.2532, 0, 0.4989], ["Br", "4i", 0.3051, 0, 0.9426], ["Br", "8j", 0.0282, 0.2491, 0.7186]], "relaxed_in": "r²SCAN+U+rVV10 (U = 2.5 eV on Fe)", "before_relaxation": {"source": "a calculated one from the Alexandria database", "space_group": "C2/m", "cell": {"a": 11.196, "b": 7.762, "c": 9.733, "beta": 95.2}, "sites": [["K", "2a", 0, 0, 0], ["Cd", "2c", 0, 0, 0.5], ["Fe", "4i", 0.3782, 0, 0.7185], ["Br", "4i", 0.2497, 0, 0.5088], ["Br", "4i", 0.2956, 0, 0.9315], ["Br", "8j", 0.0103, 0.2516, 0.7147]]}}, "values": {"formation_energy_eV_per_atom": -0.94, "energy_above_hull_meV_per_atom": 94, "band_gap_eV": 0.0, "states_at_fermi_level_per_eV_per_atom": 0.48, "unenhanced_sommerfeld_coefficient_mJ_per_K2_per_mol_of_atoms": 1.13, "density_g_per_cm3": 3.91, "volume_Å3_per_atom": 31.96, "magnetic_order": "ferromagnetic", "kind_of_order_is_decided_in_this_method": false, "net_moment_μB_per_formula_unit": 9.0, "dimensions_of_bonding": 3, "is_polar": false, "nearest_neighbours_Å": {"Fe–Br": 2.35, "Cd–Br": 2.74, "K–Br": 3.3}, "neighbours": {"K": "6 Br (4 at 3.30 and 2 at 3.42 Å)", "Cd": "6 Br (2 at 2.74 and 4 at 2.78 Å) [CdBr₆ octahedron, angles 86 to 94°]", "Fe": "4 Br (1 at 2.35, 1 at 2.41 and 2 at 2.44 Å) [FeBr₄ tetrahedron, angles 103 to 121°]", "Br1": "1 Fe at 2.41 Å and 1 Cd at 2.74 Å (Fe–Br–Cd 119°)", "Br2": "1 Fe at 2.35 Å and 1 K at 3.42 Å", "Br3": "1 Fe at 2.44 Å, 1 Cd at 2.78 Å (Fe–Br–Cd 123°) and 1 K at 3.30 Å"}, "lowest_mixture_of_other_formulas": [{"formula": "KFeBr4", "space_group": "Pnna", "share_of_atoms": 0.5, "formation_energy_eV_per_atom": -1.126, "structure_is_by_analogy": true}, {"formula": "CdBr2", "space_group": "P6_3mc", "share_of_atoms": 0.25, "formation_energy_eV_per_atom": -1.048, "structure_is_from": "the Materials Project"}, {"formula": "FeBr2", "space_group": "P-3m1", "share_of_atoms": 0.25, "formation_energy_eV_per_atom": -0.838, "structure_is_from": "the Materials Project"}], "energy_above_that_mixture_meV_per_atom": 94}, "notes_on_the_results": {"notes": ["Through its 6 Br, Cd shares corners with 6 Fe. Through its 4 Br, Fe shares corners with 3 Cd. That count leaves out K.", "The magnetic order is undecided, since the lowest states are too close to rank with confidence.", "Occupations of the d shells' natural orbitals, out of 1 for each spin, with U = 2.5 eV on Fe: Fe, majority 1.00 × 5 and minority 0.66, 0.16, 0.15, 0.13, 0.07.", "The electrons with a U may settle in several states, and this is the lowest that a search found in this cell.", "Its Fermi level lies about 0.2 eV above a gap of about 0.6 eV, with 1 electron between them for every 12 atoms, and about 0.2 eV below a gap of about 1.3 eV, with 1 hole between them for every 12 atoms.", "The crystal comes out as a metal with its U, which suits insulators: a U favours moments, and an order of charges or orbitals that would open a gap can be missed."]}, "run_times": {"relaxation_and_ground_state": ["The learned potential PET-OMat, first guess at the structure, which DFT may not use (12 atoms): 10 s on 4 vCPUs (AMD EPYC).", "r²SCAN+U+rVV10 single point, 6 runs (12 atoms): from 12 s (18 k-points, spin-polarised, light settings) to 35 s (30 k-points, spin-polarised) on 4 vCPUs (Intel Xeon), summing to 2.4 min.", "r²SCAN+U+rVV10 single point, 18 runs (spin-polarised): from 6 s (12 atoms, 64 k-points, light settings) to 37 s (24 atoms, 32 k-points, light settings) on 16 vCPUs, summing to 5.8 min.", "r²SCAN+U+rVV10 search for the lowest filling of the orbitals, 2 runs (12 atoms, 9 k-points, spin-polarised, light settings): 24 s to 11 min each on 4 vCPUs (Intel Xeon).", "r²SCAN+U+rVV10 relaxation (12 atoms, 100 k-points, spin-polarised, 7 steps): 40 s on 16 vCPUs (Intel Xeon).", "r²SCAN+U+rVV10 single point, with its SCF unconverged (48 atoms, 18 k-points, spin-polarised, light settings): 92 min on 16 vCPUs (Intel Xeon).", "r²SCAN+U+rVV10 single point (48 atoms, 18 k-points, spin-polarised, light settings): 7.0 min on 32 vCPUs (Intel Xeon).", "r²SCAN+U+rVV10 single point with band energies, 2 runs (12 atoms, 256 k-points, spin-polarised): 32 s (bands at 30 k-points) and 55 s (bands at 179 k-points) on 16 vCPUs (Intel Xeon).", "Together these used 31 vCPU-hours."]}}